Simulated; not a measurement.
{"formula": "Ba6Rh2Se", "space_group": "Pnnm", "property": "Bader charges", "method": {"name": "r²SCAN, with Bader's analysis of the density", "program": "our DFT code", "known_error": "In our tests on over 100 crystals, our DFT code's and VASP's mean charges of an element differed by 0.01 e in the median, and by about 0.3 e at most, in perchlorates, where our DFT code's match a calculation with all the electrons."}, "notes": ["Sites are numbered by element in the order of the structure's list, and are given only where an element's atoms differ by 0.05 e or more.", "A Bader charge is not an oxidation state: in a salt it's usually smaller, and in an alloy it also counts how the atoms share the space.", "Our own script averages the atoms' charges, and gives any maximum of the density on a bond between two like atoms of a non-metal or metalloid to those atoms.", "Electrons between the atoms, as in an electride, count as an atom's unless the density has a maximum there."], "caution": "The crystal's structure or ground state is in some doubt; see the notes after the results.", "values": {"mean_charges_e": {"Ba": 0.88, "Rh": -1.91, "Se": -1.48}, "charges_of_unlike_sites_e": {"Ba1": 0.81, "Ba2": 0.92}, "mean_basin_volumes_Å3": {"Ba": 42.8, "Rh": 47.1, "Se": 43.9}}, "structure": {"cell": {"a": 7.485, "b": 7.975, "c": 13.233}, "sites": [["Ba", "4g", 0.2137, 0.1509, 0], ["Ba", "8h", 0.2478, 0.1849, 0.3287], ["Rh", "4e", 0, 0, 0.1827], ["Se", "2c", 0, 0.5, 0]], "relaxed_in": "r²SCAN", "starting_structure": "a calculated one from the Alexandria database"}, "ground_state": {"method": "r²SCAN", "program": "our DFT code", "energy_above_hull_meV_per_atom": 73, "magnetic_order": "none", "kind_of_order_is_decided_in_this_method": false}, "notes_on_the_results": {"notes": ["The remaining notes are on the crystal's structure and ground state.", "The magnetic order is undecided, since the runs disagree on how the lowest states rank. No moments are counted, by the atomic spheres and the net moment, but the run that gives the ground state's energy is spin-polarised, which the real crystal may not be. Its spin density's absolute value adds up to 0.21 μB per atom. Other results here may be for a state without spin. A rougher run with a net moment of 2 μB held in the primitive cell lay 7.9 meV per atom lower, so a state with moments probably lies lower.", "One run lost its moments, probably by going astray, so a state with moments probably lies lower."]}, "run_times": {"this_property": ["Our DFT code, r²SCAN single point with Bader charges (18 atoms, 120 k-points, spin-polarised): 3.7 min on 16 vCPUs (AMD EPYC)."]}}